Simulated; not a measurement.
{"material": "amorphous Hf₆₈La₁₉Al₇Zr₆ oxide", "family": "amorphous high-κ oxides", "design": {"base": "Hf", "second": "Al", "second_percent": 7, "third": "Zr", "third_percent": 6, "fourth": "La", "fourth_percent": 19, "nitrogen": 0}, "nominal_atomic_percent": {"Al": 2.44, "Hf": 23.69, "La": 6.62, "O": 65.16, "Zr": 2.09}, "method": "One cell of this glass, which learned potentials quenched from the melt and DFT then relaxed. One cell's values scatter about the glass's. Springs kept the hot anions from pairing. So fast a quench leaves more disorder than a real glass has, and the composition may really crystallise or unmix. VASP then calculated the cells in r²SCAN+rVV10 at one k-point, without spin. A cell counts as relaxed if no force is over 0.15 eV/Å. A learned potential proposes how the ions follow a strain or a field, and directions in which it slides are pinned. That can leave one cell's modulus a fifth too high. The moduli are Voigt's averages, an upper bound. Neighbours are counted within 1.32 times the cation's usual distance to its three nearest anions, and their means are over the cations. The mean bond length averages each kind of bond's median. The formation energy is from the elements' crystals and molecules, whose runs had their own cutoff and k-meshes, with no correction. The electrons' responses are plain r²SCAN's. The spectrum is of independent electrons on a finer mesh, with the empty bands raised by HSE06's shift. Tauc's line is fitted where α is 30,000 to 200,000 per cm, and no gap is given where it ends well below the cells' lowest transitions. The index is at 633 nm, from ε∞ in a finite field, with that spectrum's dispersion.", "check_against_measurements": {"summary": "Against measurements on dense films and bulk glasses of oxides and oxynitrides, this method's mean error, and its root-mean-square error in a change, were: density 1% low and 5% (45 cases); Young's modulus 18% low and 21% (29 cases); index 1% high and 3% (34 cases); dielectric constant κ 3% low and 37% (76 cases); Tauc gap 13% low and 23% (31 cases, and 1 with no value). Over amorphous materials of all sorts, they were 1% high and 2% for 50 bond lengths, and 1% high and 13% for 53 coordination numbers. No formation energy or thermal conductivity was compared.", "properties": {"density": {"bar": "met", "least_change_taken_as_resolved": "12%"}, "Young's modulus": {"bar": "missed, with an error in a change of 21% (23% among films), against a bar of 11% and 64% for predicting no change", "least_change_taken_as_resolved": "26%"}, "refractive index": {"bar": "missed, with an error in a change of 4.1% among films, against a bar of 3.5% and 19% for predicting no change", "least_change_taken_as_resolved": "7%"}, "dielectric constant κ": {"bar": "missed, with an error in a change of 37% (45% among films), against a bar of 15% and 90% for predicting no change", "least_change_taken_as_resolved": "57%"}, "Tauc gap": {"bar": "missed, with an error in a change of 23%, against a bar of 9% and 39% for predicting no change", "least_change_taken_as_resolved": "26%"}, "mean bond length": {"bar": "missed, with an error in a change of 2.7% among films, against a bar of 2% and 22% for predicting no change", "least_change_taken_as_resolved": "4%"}, "mean coordination number": {"bar": "missed, with an error in a change of 13% (15% among films), against a bar of 10% and 69% for predicting no change", "least_change_taken_as_resolved": "17%"}}}, "atoms_in_the_cell": {"Al": 3, "Hf": 23, "La": 7, "O": 65, "Zr": 2}, "density_g_per_cm3": 8.118, "youngs_modulus_gpa": 132.787, "mean_coordination": 6.343, "mean_bond_length_angstrom": 2.176, "formation_energy_ev_per_atom": -3.7, "static_dielectric_constant": 19.513, "refractive_index": 2.063, "tauc_gap_ev": 5.326, "bulk_modulus_gpa": 141.577, "shear_modulus_gpa": 49.412, "electronic_dielectric_constant": 4.133, "hse06_gap_between_levels_at_gamma_ev": 5.169, "failures": [], "structure_from_the_learned_potential": {"cubic_cell_side_angstrom": 10.949, "positions_angstrom": {"Al": [[4.7, 2.488, 8.271], [0.932, 0.702, 2.158], [3.51, 10.369, 9.211]], "Hf": [[8.9, 6.959, 3.82], [3.63, 1.981, 2.534], [8.923, 0.566, 4.549], [2.829, 5.83, 1.663], [7.364, 3.766, 8.859], [4.376, 4.386, 4.518], [4.831, 3.698, 10.878], [1.812, 1.748, 10.209], [6.318, 0.317, 10.599], [1.682, 6.523, 5.106], [9.282, 10.031, 1.537], [0.289, 4.675, 9.82], [0.078, 7.308, 1.041], [3.533, 8.809, 6.349], [3.347, 9.673, 1.523], [5.97, 0.02, 7.022], [9.651, 6.128, 6.631], [1.532, 4.006, 7.098], [7.059, 2.839, 2.027], [8.563, 5.135, 0.742], [10.247, 1.676, 7.266], [5.952, 6.644, 1.886], [2.982, 1.265, 6.15]], "La": [[3.883, 6.545, 8.97], [0.42, 9.325, 8.125], [8.044, 8.198, 9.603], [7.453, 3.348, 5.552], [5.967, 9.657, 3.867], [10.787, 3.801, 3.53], [0.662, 9.529, 4.571]], "O": [[6.866, 4.03, 0.005], [5.846, 5.067, 5.568], [8.078, 7.348, 5.732], [3.453, 2.404, 4.556], [5.722, 8.879, 6.305], [2.464, 0.899, 1.005], [7.83, 5.222, 7.445], [9.954, 6.208, 10.542], [7.107, 4.933, 2.337], [7.872, 1.324, 0.638], [1.091, 2.131, 6.204], [1.72, 10.116, 2.64], [4.546, 5.791, 0.359], [2.171, 7.862, 1.177], [2.824, 4.956, 5.677], [4.231, 6.904, 6.728], [4.359, 0.046, 2.7], [10.215, 8.818, 0.011], [7.36, 6.797, 0.451], [5.775, 2.1, 6.818], [5.346, 1.987, 1.024], [9.931, 0.74, 9.113], [6.683, 10.336, 8.831], [9.739, 7.724, 7.926], [1.526, 5.723, 3.188], [3.549, 2.543, 9.815], [10.616, 7.342, 4.974], [1.84, 10.852, 9.457], [0.688, 2.704, 8.618], [0.464, 2.993, 0.149], [7.304, 0.092, 5.61], [8.074, 10.205, 3.159], [4.146, 0.607, 8.076], [1.583, 7.71, 6.802], [6.215, 7.129, 8.611], [2.769, 8.218, 4.546], [2.079, 5.023, 8.813], [3.286, 2.911, 7.267], [10.652, 0.529, 0.834], [10.446, 0.242, 3.26], [10.602, 4.926, 7.936], [4.425, 10.304, 10.726], [7.792, 1.95, 3.6], [3.342, 3.768, 1.432], [4.817, 8.381, 1.982], [6.158, 2.023, 9.426], [7.058, 7.567, 3.267], [1.979, 10.372, 6.425], [1.293, 5.644, 0.386], [5.41, 3.099, 3.305], [10.08, 8.437, 2.577], [9.822, 5.947, 2.192], [3.387, 8.836, 8.448], [5.255, 4.256, 8.829], [9.132, 3.871, 9.978], [1.487, 2.174, 2.945], [4.365, 5.814, 3.114], [0.37, 4.988, 5.654], [4.372, 10.731, 5.61], [9.121, 3.342, 1.642], [10.123, 10.823, 6.267], [8.954, 5.146, 4.709], [9.608, 2.339, 5.351], [8.436, 2.548, 7.699], [7.592, 9.787, 0.399]], "Zr": [[9.606, 1.934, 10.724], [6.317, 6.839, 6.658]]}}, "structure_relaxed_by_dft": {"cubic_cell_side_angstrom": 10.929, "positions_angstrom": {"Al": [[4.676, 2.473, 8.271], [0.938, 0.699, 2.172], [3.498, 10.347, 9.197]], "Hf": [[8.878, 6.962, 3.803], [3.628, 1.967, 2.537], [8.921, 0.567, 4.561], [2.816, 5.816, 1.639], [7.339, 3.75, 8.832], [4.378, 4.365, 4.502], [4.816, 3.678, 10.859], [1.779, 1.735, 10.211], [6.302, 0.304, 10.595], [1.698, 6.504, 5.066], [9.264, 10.035, 1.531], [0.286, 4.67, 9.779], [0.073, 7.296, 1.04], [3.526, 8.794, 6.334], [3.334, 9.65, 1.519], [5.963, 0.019, 7.018], [9.642, 6.113, 6.602], [1.533, 4.0, 7.06], [7.048, 2.828, 2.022], [8.535, 5.137, 0.724], [10.232, 1.685, 7.274], [5.928, 6.629, 1.895], [2.984, 1.261, 6.147]], "La": [[3.89, 6.524, 8.954], [0.441, 9.284, 8.139], [8.026, 8.179, 9.595], [7.439, 3.326, 5.537], [5.952, 9.648, 3.871], [10.729, 3.784, 3.522], [0.653, 9.502, 4.575]], "O": [[6.858, 3.992, 0.004], [5.852, 5.065, 5.527], [8.076, 7.353, 5.713], [3.463, 2.394, 4.554], [5.719, 8.868, 6.305], [2.463, 0.893, 1.023], [7.815, 5.205, 7.413], [9.928, 6.209, 10.514], [7.078, 4.916, 2.321], [7.867, 1.289, 0.672], [1.094, 2.126, 6.203], [1.709, 10.088, 2.644], [4.538, 5.777, 0.353], [2.165, 7.861, 1.144], [2.824, 4.936, 5.639], [4.23, 6.884, 6.704], [4.352, 0.037, 2.705], [10.202, 8.83, 0.015], [7.329, 6.781, 0.445], [5.749, 2.102, 6.821], [5.337, 1.97, 1.029], [9.931, 0.772, 9.126], [6.667, 10.303, 8.83], [9.731, 7.692, 7.915], [1.48, 5.756, 3.138], [3.527, 2.512, 9.809], [10.599, 7.329, 4.942], [1.831, 10.829, 9.452], [0.711, 2.708, 8.618], [0.467, 3.031, 0.161], [7.272, 0.147, 5.589], [8.085, 10.174, 3.189], [4.134, 0.595, 8.057], [1.575, 7.698, 6.75], [6.218, 7.092, 8.589], [2.797, 8.208, 4.523], [2.063, 5.046, 8.76], [3.281, 2.912, 7.258], [10.663, 0.552, 0.833], [10.43, 0.257, 3.251], [10.57, 4.865, 7.879], [4.412, 10.289, 10.708], [7.861, 1.984, 3.582], [3.335, 3.757, 1.434], [4.795, 8.352, 1.969], [6.132, 2.01, 9.422], [7.016, 7.545, 3.283], [1.977, 10.35, 6.413], [1.301, 5.659, 0.338], [5.428, 3.068, 3.314], [10.042, 8.424, 2.568], [9.782, 5.939, 2.178], [3.336, 8.81, 8.442], [5.23, 4.237, 8.819], [9.11, 3.878, 9.934], [1.492, 2.17, 2.957], [4.337, 5.791, 3.105], [0.381, 4.997, 5.618], [4.369, 10.706, 5.606], [9.105, 3.341, 1.613], [10.103, 10.804, 6.274], [8.934, 5.138, 4.692], [9.609, 2.344, 5.366], [8.398, 2.517, 7.685], [7.556, 9.752, 0.428]], "Zr": [[9.586, 1.964, 10.747], [6.317, 6.813, 6.629]]}}, "run_times": ["melt and quench on the learned potential PET-MAD-S 1.6 (with VASP's single points, to correct its pressure), 6 runs (98 to 103 atoms): 6,865 to 13,785 s each on 4 vCPUs (AMD EPYC).", "r²SCAN+rVV10 relaxation in VASP, 6 runs (98 to 103 atoms): 817 to 6,645 s each on 16 vCPUs (AMD EPYC).", "r²SCAN response to a field in VASP, 4 runs (98 to 103 atoms): 1,812 to 3,550 s each on 16 vCPUs (AMD EPYC, Intel Xeon).", "r²SCAN+rVV10 force constants in VASP, 4 runs (98 to 103 atoms): 529 to 1,631 s each on 16 vCPUs (AMD EPYC, Intel Xeon).", "r²SCAN+rVV10 elastic constants in VASP, 6 runs (98 to 103 atoms): 1,655 to 2,776 s each on 16 vCPUs (AMD EPYC, Intel Xeon).", "HSE06 levels in VASP, 4 runs (98 to 103 atoms): 281 to 408 s each on 16 vCPUs (AMD EPYC, Intel Xeon).", "r²SCAN optical spectrum in VASP, 4 runs (98 to 103 atoms): 815 to 1,125 s each on 16 vCPUs (AMD EPYC, Intel Xeon)."]}